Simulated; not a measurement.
{"formula": "Nb3Al", "space_group": "Pm-3n", "property": "vacancy", "of": {"defect": "Nb vacancy", "charge": 0}, "method": {"name": "r²SCAN supercell, relaxed in a fixed cell", "program": "dft", "known_error": "In 25 pure metals the vacancy's energy was 0.3 eV from the measured one on average and up to 1.1 eV off; no alloy or metallic compound was checked, and of magnetic compounds only two oxides, whose O vacancies were 0.3 and 0.9 eV too high."}, "notes": ["It is in a supercell of 64 atoms that repeats every 10.4 Å."], "caution": "Some of these results are doubtful; see the notes after them.", "values": {"formation_energy_with_its_atom_put_in_its_element_eV": 2.18, "the_same_with_no_atom_moved_eV": 2.45, "element_as": "bcc Nb (space group Im-3m)", "change_of_net_moment_muB": 0.0}, "structure": {"cell": {"a": 5.184}, "sites": [["Nb", "6c", 0.25, 0, 0.5], ["Al", "2a", 0, 0, 0]], "relaxed_in": "r²SCAN", "starting_structure": "a calculated one from the Materials Project"}, "ground_state": {"method": "r²SCAN", "program": "dft", "energy_above_hull_meV_per_atom": 37, "magnetic_order": "none"}, "notes_on_the_results": {"notes": ["Relaxing moves the nearest atoms: 2 Nb by 0.19 Å inwards on average; 4 Al by 0.05 Å outwards on average.", "A learned potential (PET-OMat) gave DFT its first guess, and found no other low minimum by pushing the atoms around this vacancy.", "The crystal lies above a mixture that has elemental Nb, so Nb's chemical potential in it may be above the element's, which would raise the energy by as much."]}, "run_times": {"this_property": ["The learned potential PET-OMat, relaxations of a supercell with a vacancy (63 atoms, 1 defect position): 34 s on 16 vCPUs (AMD EPYC).", "r²SCAN relaxation in a fixed cell, 2 runs (3×3×3 k-mesh): 62 s (64 atoms, 5 steps) and 63 s (63 atoms, 6 steps) on 16 vCPUs (AMD EPYC).", "r²SCAN single point, 4 runs (63 atoms): from 32 s (3×3×3 k-mesh) to 1.8 min (128 k-points) on 16 vCPUs (AMD EPYC), summing to 5.0 min.", "r²SCAN single point, 2 runs (8 atoms): 4 s (6×6×6 k-mesh) and 6 s (1,024 k-points) on 4 vCPUs (AMD EPYC).", "Together these used 2.1 vCPU-hours.", "Its runs, timed or not, include those on the perfect crystal, but not any shared ones behind its element's energy."]}}